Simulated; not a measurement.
{"subject": "Diffusion of the O interstitial, at charge -2, along the Σ3 (112)[1-10] symmetric tilt boundary of MgO (rock salt)", "series": ["Interstitials diffusing along the Σ3 (112)[1-10] symmetric tilt boundary of MgO (rock salt), in which the moving element or its charge changes", "Diffusion of the O interstitial, at charge -2, along grain boundaries of MgO (rock salt), in which the boundary changes"], "method": "Plane-wave PAW r²SCAN, at a cutoff of 540 eV, with no spin–orbit coupling, zero-point energy, tunnelling or entropy. The periodic cell has 280 sites and one defect, 9.4 Å from its images. Its size is fixed, as are the atoms at its second boundary, 14.5 Å away on one side and 16.9 Å on the other side. The perfect crystal's cell has 128 sites, and meshes that are about as dense. A learned potential proposed the defect's forms and the hops between them, some of several atoms at once, within about 4.5 Å of the boundary. An optimiser of ours then relaxed on r²SCAN's forces the forms that might be lowest, and the forms and saddles of the lowest routes, aiming at 0.03 eV/Å, on 2 k-points and with a Gaussian smearing of 0.01 eV. Those runs had no spin. Hops in which atoms pass from site to site in a ring round the cell were left out. Each relaxed hop was traced from end to end, in steps that move no atom by more than about 0.7 Å, so a short one may have no points but its ends and its top. No frequencies were calculated. Each energy is a single point on 2 k-points, with a search for lower electronic states, extrapolated from a smearing of 0.01 eV. In the hybrids that search is the program's lighter one. The other methods are such single points on r²SCAN's deciding structures, on 2 k-points, scaled to their own volume of MgO: HSE06 (510 eV, lengths × 0.9995), DD-PBE0 (510 eV, lengths × 0.9958) and PBEsol (510 eV, lengths × 1.0027). Lengths, charges and moments are r²SCAN's. DD-PBE0 is a dielectric-dependent hybrid, whose share of exact exchange, 0.333, is one over r²SCAN's electronic permittivity of the host. The cell's charge is fixed, on a uniform background, with no correction for its images. Levels are means over the k-points, counted from the perfect crystal's valence edge. One with little share near the defect is the host's. The cell's charge bends the bands, and so shifts them by tenths of an eV or more. A route is a chain of hops that carries the defect on without end, at least partly along the named direction, and its migration barrier is its highest point over that defect's lowest form. Of the host's atoms only O was sent from site to site, so forms and routes with antisites weren't sought, though any that turned up count. They could raise or lower the barrier. The clean boundary has the crystal's composition, and a strongly bound defect may mean that a real one doesn't. Each migration barrier counts from the lowest state in its own cell, so where the boundary binds the mover it can have a higher one than the crystal and still carry more.", "known_errors": "In random cases with a gap, a second search, twice as hard and on another potential, changed the easiest direction's value by 0.14 eV on average (10% of the mean value), and by over 0.1 eV in 2 of 12, and the other direction's by 0.05 eV on average (3% of the mean value), and by over 0.1 eV in 1 of 10. In tests, mostly of metals' grain boundaries, a new search in a cell of about twice the area changed the easiest direction's value by 0.15 eV on average (8% of the mean value), and by over 0.1 eV in 7 of 12, and the other direction's by 0.13 eV on average (6% of the mean value), and by over 0.1 eV in 3 of 11. One ordered boundary or interface at 0 K isn't a real one, which is more disordered and has many routes.", "lab_check": "This sort missed its lab check, of migration barriers in oxides. The mean error of r²SCAN was 2.69 eV for 6 measured activation energies, none in HfO₂ (75% of their size, with all of ours too low). Differences between movers in one oxide were off by 2.33 eV, or 166% of their measured size. A measured one can include the cost of forming the defect, which a migration barrier doesn't.", "clean_boundary": {"method": "r²SCAN", "crystal": "rock salt", "sigma": 3, "disorientation_deg": 60.0, "energy_J_m2": 2.216, "excess_volume_A": 0.71, "roomiest_hole_radius_A": 2.08, "roomiest_hole_radius_in_the_bulk_A": 1.82, "repeat_in_coincidence_cells": 1, "found_by": "A search of 457 trials on interatomic potentials, ranked by the learned PET-MAD, varied the grains' slide, the boundary's number of atoms and its repeat, at the crystal's composition. r²SCAN relaxed the lowest candidates, and this is the lowest of those that ended soundly, or the simplest that ties with it. Another form lies within 3% of its energy."}, "gap_of_the_perfect_crystal_eV": {"r²SCAN": 5.69, "HSE06": 6.56, "DD-PBE0": 8.27, "PBEsol": 4.62}, "in_the_perfect_crystal": [{"defect": "the O interstitial", "searched": {"PET-MAD": {"starts": 64, "forms": 2, "paths": 72}, "r²SCAN": {"forms": 1, "paths": 1, "further_tops_looked_at": 5}}, "forms": [{"form": "A", "O_atom_farthest_off_a_site": {"neighbours_A": {"Mg": [1.83, 1.83, 1.83, 1.83], "O": [2.29, 2.29, 2.29, 2.29]}, "next_atom_beyond_those_A": 3.51, "Voronoi_volume_A3": 7.1, "from_the_nearest_O_site_A": 1.82, "Bader_charge_e": -1.67}, "host_atoms_well_off_their_sites": 1, "levels": {"r²SCAN": {"highest_filled": {"eV": 2.7, "share_near_the_defect": 0.91}, "lowest_empty": {"eV": 6.47, "share_near_the_defect": 0.04}}, "HSE06": {"highest_filled": {"eV": 2.6, "share_near_the_defect": 0.91}, "lowest_empty": {"eV": 7.36, "share_near_the_defect": 0.04}}}, "over_the_lowest_form_eV": {"r²SCAN": 0.0}}], "main_hops": [{"hop": 1, "between_forms": ["A", "A"], "atoms_that_move_A": [["O", 2.2], ["O", 1.75], ["O", 1.75]], "O_at_the_top": {"neighbours_A": {"Mg": [1.82, 1.82, 1.82]}, "next_atom_beyond_those_A": 2.18, "Voronoi_volume_A3": 8.3, "Bader_charge_e": -1.68}, "levels": {"r²SCAN": {"highest_filled": {"eV": 3.2, "share_near_the_defect": 0.98}, "lowest_empty": {"eV": 6.49, "share_near_the_defect": 0.22}}, "HSE06": {"highest_filled": {"eV": 3.14, "share_near_the_defect": 0.98}, "lowest_empty": {"eV": 7.38, "share_near_the_defect": 0.22}}}, "top_over_its_two_ends_eV": {"r²SCAN": [0.34, 0.34]}, "top_over_the_lowest_form_eV": {"r²SCAN": 0.34}}], "lowest_route_in_any_direction": {"hops_in_a_repeat": 1, "repeat_A": 5.94, "highest_hop": 1, "migration_barrier_eV": {"r²SCAN": 0.34, "HSE06": 0.33, "DD-PBE0": 0.34, "PBEsol": 0.32}}}], "at_the_boundary": [{"defect": "the O interstitial", "searched": {"PET-MAD": {"starts": 298, "forms": 39, "paths": 162}, "r²SCAN": {"forms": 11, "paths": 6, "further_tops_looked_at": 5}}, "forms": [{"form": "A", "O_atom_farthest_off_a_site": {"height_A": 0.15, "neighbours_A": {"Mg": [1.97, 2.0, 2.0, 2.0]}, "next_atom_beyond_those_A": 2.64, "Voronoi_volume_A3": 11.1, "from_the_nearest_O_site_A": 1.56, "Bader_charge_e": -1.7}, "host_atoms_well_off_their_sites": 2, "levels": {"r²SCAN": {"highest_filled": {"eV": 1.72, "share_near_the_defect": 0.73}, "lowest_empty": {"eV": 4.54, "share_near_the_defect": 0.0}}, "HSE06": {"highest_filled": {"eV": 1.63, "share_near_the_defect": 0.72}, "lowest_empty": {"eV": 5.46, "share_near_the_defect": 0.0}}}, "over_the_lowest_form_eV": {"r²SCAN": 0.0}}, {"form": "B", "O_atom_farthest_off_a_site": {"height_A": 0.17, "neighbours_A": {"Mg": [1.98, 2.0, 2.0, 2.0]}, "next_atom_beyond_those_A": 2.64, "Voronoi_volume_A3": 11.1, "from_the_nearest_O_site_A": 1.55, "Bader_charge_e": -1.7}, "host_atoms_well_off_their_sites": 2, "levels": {"r²SCAN": {"highest_filled": {"eV": 1.71, "share_near_the_defect": 0.73}, "lowest_empty": {"eV": 4.54, "share_near_the_defect": 0.0}}, "HSE06": {"highest_filled": {"eV": 1.62, "share_near_the_defect": 0.73}, "lowest_empty": {"eV": 5.46, "share_near_the_defect": 0.0}}}, "over_the_lowest_form_eV": {"r²SCAN": 0.0}}, {"form": "C", "O_atom_farthest_off_a_site": {"height_A": 0.21, "neighbours_A": {"Mg": [1.89, 2.02, 2.02, 2.03, 2.11]}, "next_atom_beyond_those_A": 2.42, "Voronoi_volume_A3": 9.5, "from_the_nearest_O_site_A": 1.79, "Bader_charge_e": -1.71}, "host_atoms_well_off_their_sites": 1, "levels": {"r²SCAN": {"highest_filled": {"eV": 1.74, "share_near_the_defect": 0.86}, "lowest_empty": {"eV": 4.54, "share_near_the_defect": 0.0}}}, "over_the_lowest_form_eV": {"r²SCAN": 0.05}}, {"form": "D", "O_atom_farthest_off_a_site": {"height_A": 0.24, "neighbours_A": {"Mg": [1.9, 2.02, 2.02, 2.03, 2.11]}, "next_atom_beyond_those_A": 2.42, "Voronoi_volume_A3": 9.5, "from_the_nearest_O_site_A": 1.76, "Bader_charge_e": -1.71}, "host_atoms_well_off_their_sites": 1, "levels": {"r²SCAN": {"highest_filled": {"eV": 1.75, "share_near_the_defect": 0.86}, "lowest_empty": {"eV": 4.53, "share_near_the_defect": 0.0}}}, "over_the_lowest_form_eV": {"r²SCAN": 0.05}}, {"form": "E", "O_atom_farthest_off_a_site": {"height_A": 3.98, "neighbours_A": {"Mg": [1.84, 1.86, 1.86, 1.86], "O": [2.31, 2.32, 2.33, 2.41]}, "next_atom_beyond_those_A": 3.16, "Voronoi_volume_A3": 7.7, "from_the_nearest_O_site_A": 1.69, "Bader_charge_e": -1.67}, "host_atoms_well_off_their_sites": 1, "levels": {"r²SCAN": {"highest_filled": {"eV": 3.46, "share_near_the_defect": 0.91}, "lowest_empty": {"eV": 4.53, "share_near_the_defect": 0.0}}}, "over_the_lowest_form_eV": {"r²SCAN": 6.39}}, {"form": "F", "O_atom_farthest_off_a_site": {"height_A": 0.7, "neighbours_A": {"O": [1.46]}, "next_atom_beyond_those_A": 1.91, "Voronoi_volume_A3": 9.8, "from_the_nearest_O_site_A": 0.81, "Bader_charge_e": -0.93}, "levels": {"r²SCAN": {"highest_filled": {"eV": 5.05, "share_near_the_defect": 0.02}, "lowest_empty": {"eV": 5.53, "share_near_the_defect": 0.27}}}, "over_the_lowest_form_eV": {"r²SCAN": 6.78}}, {"form": "G", "O_atom_farthest_off_a_site": {"height_A": 0.73, "neighbours_A": {"O": [1.46]}, "next_atom_beyond_those_A": 1.9, "Voronoi_volume_A3": 9.8, "from_the_nearest_O_site_A": 0.8, "Bader_charge_e": -0.93}, "levels": {"r²SCAN": {"highest_filled": {"eV": 5.04, "share_near_the_defect": 0.02}, "lowest_empty": {"eV": 5.53, "share_near_the_defect": 0.27}}}, "over_the_lowest_form_eV": {"r²SCAN": 6.79}}, {"form": "H", "O_atom_farthest_off_a_site": {"height_A": 4.1, "neighbours_A": {"O": [1.43]}, "next_atom_beyond_those_A": 1.93, "Voronoi_volume_A3": 8.1, "from_the_nearest_O_site_A": 0.73, "Bader_charge_e": -0.9}, "levels": {"r²SCAN": {"highest_filled": {"eV": 5.03, "share_near_the_defect": 0.01}, "lowest_empty": {"eV": 5.62, "share_near_the_defect": 0.04}}}, "over_the_lowest_form_eV": {"r²SCAN": 7.65}}, {"form": "I", "O_atom_farthest_off_a_site": {"height_A": 4.31, "neighbours_A": {"O": [1.43]}, "next_atom_beyond_those_A": 1.92, "Voronoi_volume_A3": 8.1, "from_the_nearest_O_site_A": 0.75, "Bader_charge_e": -0.92}, "levels": {"r²SCAN": {"highest_filled": {"eV": 5.05, "share_near_the_defect": 0.02}, "lowest_empty": {"eV": 5.66, "share_near_the_defect": 0.06}}}, "over_the_lowest_form_eV": {"r²SCAN": 7.67}}], "main_hops": [{"hop": 1, "between_forms": ["A", "C"], "atoms_that_move_A": [["Mg", 0.71]], "Mg_at_the_top": {"height_A": 2.07, "neighbours_A": {"O": [2.04, 2.04, 2.2, 2.27, 2.27]}, "next_atom_beyond_those_A": 2.53, "Voronoi_volume_A3": 10.5, "Bader_charge_e": 1.75}, "levels": {"r²SCAN": {"highest_filled": {"eV": 1.64, "share_near_the_defect": 0.82}, "lowest_empty": {"eV": 4.53, "share_near_the_defect": 0.0}}}, "top_over_its_two_ends_eV": {"r²SCAN": [0.1, 0.06]}, "top_over_the_lowest_form_eV": {"r²SCAN": 0.1}}, {"hop": 2, "between_forms": ["B", "D"], "atoms_that_move_A": [["Mg", 0.72]], "Mg_at_the_top": {"height_A": 2.01, "neighbours_A": {"O": [2.04, 2.04, 2.17, 2.29, 2.29]}, "next_atom_beyond_those_A": 2.53, "Voronoi_volume_A3": 10.5, "Bader_charge_e": 1.75}, "levels": {"r²SCAN": {"highest_filled": {"eV": 1.62, "share_near_the_defect": 0.81}, "lowest_empty": {"eV": 4.53, "share_near_the_defect": 0.0}}}, "top_over_its_two_ends_eV": {"r²SCAN": [0.1, 0.06]}, "top_over_the_lowest_form_eV": {"r²SCAN": 0.11}}, {"hop": 3, "between_forms": ["A", "D"], "atoms_that_move_A": [["O", 1.77], ["O", 1.47]], "O_at_the_top": {"height_A": 0.3, "neighbours_A": {"Mg": [1.85, 1.96, 1.98]}, "next_atom_beyond_those_A": 2.38, "Voronoi_volume_A3": 10.8, "Bader_charge_e": -1.7}, "levels": {"r²SCAN": {"highest_filled": {"eV": 1.63, "share_near_the_defect": 0.92}, "lowest_empty": {"eV": 4.55, "share_near_the_defect": 0.0}}, "HSE06": {"highest_filled": {"eV": 1.57, "share_near_the_defect": 0.92}, "lowest_empty": {"eV": 5.47, "share_near_the_defect": 0.0}}}, "top_over_its_two_ends_eV": {"r²SCAN": [0.96, 0.92]}, "top_over_the_lowest_form_eV": {"r²SCAN": 0.96}}, {"hop": 4, "between_forms": ["D", "A"], "atoms_that_move_A": [["O", 1.77], ["O", 1.47]], "O_at_the_top": {"height_A": 0.3, "neighbours_A": {"Mg": [1.85, 1.95, 1.98]}, "next_atom_beyond_those_A": 2.38, "Voronoi_volume_A3": 10.8, "Bader_charge_e": -1.7}, "levels": {"r²SCAN": {"highest_filled": {"eV": 1.64, "share_near_the_defect": 0.92}, "lowest_empty": {"eV": 4.55, "share_near_the_defect": 0.0}}, "HSE06": {"highest_filled": {"eV": 1.58, "share_near_the_defect": 0.92}, "lowest_empty": {"eV": 5.47, "share_near_the_defect": 0.0}}}, "top_over_its_two_ends_eV": {"r²SCAN": [0.92, 0.96]}, "top_over_the_lowest_form_eV": {"r²SCAN": 0.96}}, {"hop": 5, "between_forms": ["B", "C"], "atoms_that_move_A": [["O", 1.76], ["O", 1.45]], "O_at_the_top": {"height_A": 0.27, "neighbours_A": {"Mg": [1.85, 1.95, 1.98]}, "next_atom_beyond_those_A": 2.39, "Voronoi_volume_A3": 10.8, "Bader_charge_e": -1.7}, "levels": {"r²SCAN": {"highest_filled": {"eV": 1.62, "share_near_the_defect": 0.92}, "lowest_empty": {"eV": 4.54, "share_near_the_defect": 0.0}}, "HSE06": {"highest_filled": {"eV": 1.55, "share_near_the_defect": 0.92}, "lowest_empty": {"eV": 5.45, "share_near_the_defect": 0.0}}}, "top_over_its_two_ends_eV": {"r²SCAN": [0.96, 0.92]}, "top_over_the_lowest_form_eV": {"r²SCAN": 0.97}}], "lowest_route_along_[1-10]": {"hops_in_a_repeat": 2, "repeat_A": {"[1-10]": 2.97, "[11-1]": 0.0}, "highest_hop": 4, "migration_barrier_eV": {"r²SCAN": 0.96, "HSE06": 0.96, "DD-PBE0": 0.99, "PBEsol": 0.89}}, "lowest_route_along_[11-1]": {"hops_in_a_repeat": 4, "repeat_A": {"[1-10]": 0.0, "[11-1]": 7.28}, "highest_hop": 5, "migration_barrier_eV": {"r²SCAN": 0.97, "HSE06": 0.97, "DD-PBE0": 0.99, "PBEsol": 0.89}}}], "result": {"in the perfect crystal": {"migration_barrier_eV": {"r²SCAN": 0.34, "HSE06": 0.33, "DD-PBE0": 0.34, "PBEsol": 0.32}}, "along [1-10]": {"migration_barrier_eV": {"r²SCAN": 0.96, "HSE06": 0.96, "DD-PBE0": 0.99, "PBEsol": 0.89}}, "along [11-1]": {"migration_barrier_eV": {"r²SCAN": 0.97, "HSE06": 0.97, "DD-PBE0": 0.99, "PBEsol": 0.89}}, "easiest_direction_less_the_perfect_crystal_eV": {"r²SCAN": 0.63, "HSE06": 0.64, "DD-PBE0": 0.65, "PBEsol": 0.57}, "agreement": "The methods agree on the sign. In r²SCAN, HSE06, DD-PBE0 and PBEsol the migration barrier is higher along the boundary. They span 0.08 eV, or 12% of the largest. A charged cell gives no segregation energy, so this doesn't say whether the boundary carries more or less than the crystal. A barrier can be higher only because the defect is bound.", "log10_rates": {"about": "The common logarithm of (kT/h) exp(−E/kT), per second, with that migration barrier as E. The prefactor is assumed, and entropies and correlation are left out, so it may be off by a few powers of ten. It's for a defect that is already there.", "at_400_C": {"easiest direction": {"r²SCAN": 6.0, "HSE06": 6.0, "DD-PBE0": 5.7, "PBEsol": 6.5, "spread": 0.8}, "perfect crystal": {"r²SCAN": 10.6, "HSE06": 10.7, "DD-PBE0": 10.6, "PBEsol": 10.8, "spread": 0.2}}, "at_1000_C": {"easiest direction": {"r²SCAN": 9.6, "HSE06": 9.6, "DD-PBE0": 9.5, "PBEsol": 9.9, "spread": 0.4}, "perfect crystal": {"r²SCAN": 12.1, "HSE06": 12.1, "DD-PBE0": 12.1, "PBEsol": 12.2, "spread": 0.1}}}}, "structures": {"of": "the O interstitial, at the boundary, relaxed in r²SCAN", "cell_A": [[5.945, 7.2811, 0.0], [-5.945, 7.2811, 0.0], [-1.4863, -0.0024, 31.4488]], "boundary_at_z_A": 15.72, "symbols": "Mg Mg Mg Mg Mg Mg Mg Mg Mg Mg Mg Mg Mg Mg Mg Mg O O O O O O O O O O O O O O O O Mg Mg Mg Mg Mg Mg Mg Mg Mg Mg Mg Mg Mg Mg Mg Mg Mg Mg Mg Mg Mg Mg Mg Mg Mg Mg Mg Mg Mg Mg Mg Mg Mg Mg Mg Mg Mg Mg Mg Mg Mg Mg Mg Mg Mg Mg Mg Mg Mg Mg Mg Mg Mg Mg Mg Mg Mg Mg Mg Mg Mg Mg Mg Mg Mg Mg Mg Mg Mg Mg Mg Mg Mg Mg Mg Mg Mg Mg Mg Mg Mg Mg Mg Mg Mg Mg Mg Mg Mg Mg Mg Mg Mg Mg Mg Mg Mg Mg Mg Mg Mg Mg Mg Mg Mg Mg Mg Mg Mg Mg Mg Mg Mg Mg Mg Mg Mg Mg Mg Mg Mg Mg Mg Mg O O O O O O O O O O O O O O O O O O O O O O O O O O O O O O O O O O O O O O O O O O O O O O O O O O O O O O O O O O O O O O O O O O O O O O O O O O O O O O O O O O O O O O O O O O O O O O O O O O O O O O O O O O O O O O O O O O O O O O O O O O O O O", "lowest_form_A": [[-2.23, 11.13, 0.5], [-0.74, 7.49, 2.04], [-2.23, 12.09, 3.02], [-2.23, 8.44, 30.97], [0.74, 3.85, 0.5], [2.23, 0.21, 2.04], [0.74, 4.81, 3.02], [0.74, 1.16, 30.97], [0.74, 11.13, 0.5], [2.23, 7.49, 2.04], [0.74, 12.09, 3.02], [0.74, 8.44, 30.97], [3.72, 11.13, 0.5], [5.2, 7.49, 2.04], [3.72, 12.09, 3.02], [3.72, 8.44, 30.97], [-2.23, 7.43, 0.54], [-0.74, 11.07, 2.0], [-2.23, 8.5, 3.02], [-2.23, 12.14, 30.96], [0.74, 0.15, 0.54], [2.23, 3.79, 2.0], [0.74, 1.22, 3.02], [0.74, 4.86, 30.96], [0.74, 7.43, 0.54], [2.23, 11.07, 2.0], [0.74, 8.5, 3.02], [0.74, 12.14, 30.96], [3.72, 7.43, 0.54], [5.2, 11.07, 2.0], [3.72, 8.5, 3.02], [3.72, 12.14, 30.96], [-0.74, 9.72, 3.67], [-2.23, 7.32, 4.62], [-0.74, 12.13, 5.51], [-2.23, 9.7, 6.32], [-0.74, 7.3, 7.19], [-2.23, 12.14, 8.06], [-0.74, 9.72, 8.9], [-2.23, 14.56, 9.75], [-0.74, 12.14, 10.65], [-2.23, 9.74, 11.46], [-0.75, 14.5, 12.3], [-2.23, 12.18, 13.41], [-0.76, 9.73, 13.93], [-2.23, 14.66, 15.04], [-3.75, 10.69, 16.48], [-2.23, 13.37, 17.46], [-3.71, 8.44, 18.07], [-2.23, 10.87, 19.07], [-3.71, 13.34, 19.96], [-2.23, 8.49, 20.76], [-3.71, 10.91, 21.65], [-2.23, 13.35, 22.51], [-3.71, 8.49, 23.36], [-2.23, 10.92, 24.23], [-3.71, 13.35, 25.08], [-2.23, 8.49, 25.93], [-3.72, 10.93, 26.8], [-2.23, 13.34, 27.66], [-3.72, 8.49, 28.48], [-2.23, 10.96, 29.36], [-3.72, 13.36, 30.32], [2.23, 2.44, 3.67], [0.74, 0.04, 4.62], [2.23, 4.85, 5.51], [0.75, 2.42, 6.32], [2.23, 0.02, 7.19], [0.75, 4.86, 8.06], [2.23, 2.43, 8.9], [0.74, 7.28, 9.75], [2.23, 4.86, 10.65], [0.74, 2.43, 11.45], [2.24, 7.22, 12.3], [0.75, 4.83, 13.34], [2.25, 2.45, 13.93], [0.73, 7.06, 14.98], [-0.89, 3.38, 16.42], [0.73, 6.08, 17.51], [-0.74, 1.19, 18.12], [0.72, 3.59, 19.08], [-0.74, 6.06, 19.97], [0.74, 1.22, 20.78], [-0.74, 3.63, 21.68], [0.75, 6.07, 22.52], [-0.74, 1.21, 23.36], [0.75, 3.64, 24.23], [-0.74, 6.07, 25.08], [0.74, 1.21, 25.93], [-0.74, 3.65, 26.8], [0.74, 6.06, 27.66], [-0.74, 1.2, 28.48], [0.74, 3.68, 29.36], [-0.74, 6.08, 30.32], [2.23, 9.72, 3.67], [0.74, 7.32, 4.62], [2.23, 12.13, 5.51], [0.74, 9.7, 6.32], [2.23, 7.3, 7.19], [0.74, 12.14, 8.06], [2.22, 9.72, 8.89], [0.74, 14.57, 9.75], [2.22, 12.15, 10.64], [0.74, 9.71, 11.45], [2.24, 14.57, 12.34], [0.74, 12.11, 13.34], [2.23, 9.63, 13.89], [0.76, 14.34, 14.98], [-0.71, 10.69, 16.48], [0.76, 13.37, 17.51], [-0.75, 8.44, 18.07], [0.76, 10.87, 19.08], [-0.75, 13.34, 19.96], [0.74, 8.5, 20.78], [-0.75, 10.91, 21.65], [0.74, 13.35, 22.52], [-0.74, 8.49, 23.36], [0.74, 10.92, 24.23], [-0.74, 13.35, 25.08], [0.74, 8.49, 25.93], [-0.74, 10.93, 26.8], [0.74, 13.34, 27.66], [-0.74, 8.49, 28.48], [0.74, 10.96, 29.36], [-0.74, 13.36, 30.32], [5.2, 9.72, 3.67], [3.72, 7.32, 4.62], [5.2, 12.13, 5.51], [3.72, 9.7, 6.32], [5.2, 7.3, 7.19], [3.72, 12.14, 8.06], [5.21, 9.72, 8.89], [3.72, 14.57, 9.76], [5.21, 12.15, 10.64], [3.72, 9.69, 11.41], [5.2, 14.57, 12.34], [3.72, 12.19, 13.2], [5.21, 9.63, 13.88], [3.72, 13.9, 15.14], [2.38, 10.67, 16.42], [3.72, 13.19, 17.48], [2.23, 8.47, 18.12], [3.72, 10.9, 19.16], [2.22, 13.35, 19.97], [3.72, 8.5, 20.78], [2.22, 10.91, 21.68], [3.72, 13.35, 22.52], [2.23, 8.49, 23.36], [3.72, 10.92, 24.23], [2.23, 13.35, 25.08], [3.72, 8.49, 25.93], [2.23, 10.93, 26.8], [3.72, 13.34, 27.66], [2.23, 8.49, 28.48], [3.72, 10.96, 29.36], [2.23, 13.36, 30.32], [-0.74, 13.37, 3.62], [-2.23, 10.94, 4.62], [-0.74, 8.5, 5.49], [-2.23, 13.35, 6.27], [-0.74, 10.93, 7.17], [-2.23, 8.5, 8.03], [-0.74, 13.35, 8.84], [-2.23, 10.92, 9.73], [-0.74, 8.51, 10.59], [-2.23, 13.32, 11.38], [-0.73, 10.92, 12.32], [-2.23, 8.54, 13.15], [-0.74, 13.4, 13.96], [-2.23, 10.76, 14.97], [-3.73, 14.36, 16.5], [-2.23, 9.7, 17.47], [-3.71, 12.09, 18.15], [-2.23, 14.51, 19.13], [-3.71, 9.71, 20.0], [-2.23, 12.13, 20.81], [-3.71, 14.55, 21.7], [-2.23, 9.71, 22.56], [-3.71, 12.13, 23.4], [-2.23, 7.28, 24.26], [-3.71, 9.71, 25.13], [-2.23, 12.13, 25.96], [-3.72, 7.28, 26.81], [-2.23, 9.71, 27.7], [-3.72, 12.14, 28.49], [-2.23, 7.3, 29.36], [-3.72, 9.73, 30.35], [2.23, 6.09, 3.62], [0.74, 3.66, 4.62], [2.23, 1.22, 5.49], [0.74, 6.07, 6.28], [2.23, 3.65, 7.17], [0.75, 1.22, 8.02], [2.23, 6.07, 8.84], [0.74, 3.65, 9.74], [2.23, 1.23, 10.59], [0.74, 6.08, 11.39], [2.21, 3.64, 12.32], [0.76, 1.19, 13.23], [2.22, 6.12, 13.96], [0.73, 3.45, 14.93], [-0.68, 7.13, 16.48], [0.72, 2.42, 17.47], [-0.69, 4.85, 18.33], [0.76, 7.26, 19.14], [-0.73, 2.42, 20.06], [0.76, 4.85, 20.85], [-0.74, 7.28, 21.69], [0.75, 2.42, 22.57], [-0.74, 4.85, 23.41], [0.74, -0.0, 24.26], [-0.74, 2.43, 25.13], [0.74, 4.85, 25.96], [-0.74, 0.0, 26.81], [0.74, 2.42, 27.7], [-0.74, 4.85, 28.49], [0.74, 0.02, 29.36], [-0.74, 2.44, 30.35], [2.23, 13.37, 3.62], [0.74, 10.94, 4.62], [2.23, 8.5, 5.49], [0.74, 13.35, 6.28], [2.23, 10.93, 7.17], [0.74, 8.5, 8.02], [2.23, 13.36, 8.85], [0.74, 10.93, 9.74], [2.2, 8.51, 10.55], [0.74, 13.36, 11.39], [2.26, 10.91, 12.33], [0.73, 8.48, 13.23], [2.21, 13.36, 13.88], [0.76, 10.73, 14.93], [-0.73, 14.36, 16.5], [0.76, 9.71, 17.47], [-0.75, 12.09, 18.15], [0.73, 14.55, 19.14], [-0.75, 9.71, 20.0], [0.72, 12.14, 20.85], [-0.75, 14.55, 21.7], [0.74, 9.71, 22.57], [-0.75, 12.13, 23.4], [0.74, 7.28, 24.26], [-0.74, 9.71, 25.13], [0.74, 12.13, 25.96], [-0.74, 7.28, 26.81], [0.74, 9.71, 27.7], [-0.74, 12.14, 28.49], [0.74, 7.3, 29.36], [-0.74, 9.73, 30.35], [5.2, 13.37, 3.62], [3.72, 10.94, 4.62], [5.2, 8.5, 5.49], [3.72, 13.35, 6.28], [5.2, 10.93, 7.17], [3.72, 8.5, 8.02], [5.2, 13.36, 8.85], [3.72, 10.93, 9.73], [5.23, 8.51, 10.55], [3.72, 13.36, 11.4], [5.18, 10.91, 12.33], [3.72, 8.42, 12.92], [5.23, 13.36, 13.88], [3.72, 9.51, 15.14], [2.17, 14.41, 16.48], [3.72, 9.7, 17.66], [2.18, 12.13, 18.33], [3.72, 14.53, 19.1], [2.22, 9.7, 20.06], [3.72, 12.14, 20.87], [2.23, 14.56, 21.69], [3.72, 9.71, 22.58], [2.22, 12.14, 23.41], [3.72, 7.28, 24.26], [2.23, 9.71, 25.13], [3.72, 12.14, 25.96], [2.23, 7.28, 26.81], [3.72, 9.71, 27.7], [2.23, 12.14, 28.49], [3.72, 7.3, 29.36], [2.23, 9.73, 30.35], [-2.23, 4.76, 15.87]], "top_of_the_easiest_route_A": [[-2.23, 11.13, 0.5], [-0.74, 7.49, 2.04], [-2.23, 12.09, 3.02], [-2.23, 8.44, 30.97], [0.74, 3.85, 0.5], [2.23, 0.21, 2.04], [0.74, 4.81, 3.02], [0.74, 1.16, 30.97], [0.74, 11.13, 0.5], [2.23, 7.49, 2.04], [0.74, 12.09, 3.02], [0.74, 8.44, 30.97], [3.72, 11.13, 0.5], [5.2, 7.49, 2.04], [3.72, 12.09, 3.02], [3.72, 8.44, 30.97], [-2.23, 7.43, 0.54], [-0.74, 11.07, 2.0], [-2.23, 8.5, 3.02], [-2.23, 12.14, 30.96], [0.74, 0.15, 0.54], [2.23, 3.79, 2.0], [0.74, 1.22, 3.02], [0.74, 4.86, 30.96], [0.74, 7.43, 0.54], [2.23, 11.07, 2.0], [0.74, 8.5, 3.02], [0.74, 12.14, 30.96], [3.72, 7.43, 0.54], [5.2, 11.07, 2.0], [3.72, 8.5, 3.02], [3.72, 12.14, 30.96], [-0.75, 9.72, 3.67], [-2.24, 7.33, 4.62], [-0.75, 12.15, 5.5], [-2.24, 9.72, 6.32], [-0.76, 7.32, 7.19], [-2.25, 12.17, 8.06], [-0.76, 9.75, 8.9], [-2.26, 14.61, 9.76], [-0.76, 12.2, 10.64], [-2.26, 9.76, 11.43], [-0.78, 14.62, 12.33], [-2.26, 12.23, 13.21], [-0.76, 9.7, 13.91], [-2.21, 13.89, 15.13], [-3.6, 10.61, 16.4], [-2.21, 13.11, 17.44], [-3.6, 8.36, 17.7], [-2.21, 10.8, 19.16], [-3.68, 13.26, 19.96], [-2.21, 8.43, 20.74], [-3.69, 10.86, 21.68], [-2.2, 13.29, 22.52], [-3.69, 8.44, 23.35], [-2.2, 10.88, 24.23], [-3.7, 13.31, 25.08], [-2.21, 8.46, 25.93], [-3.7, 10.9, 26.8], [-2.22, 13.32, 27.66], [-3.7, 8.47, 28.48], [-2.22, 10.95, 29.36], [-3.71, 13.36, 30.32], [2.23, 2.44, 3.67], [0.74, 0.05, 4.62], [2.22, 4.87, 5.5], [0.73, 2.44, 6.32], [2.21, 0.04, 7.18], [0.72, 4.89, 8.06], [2.21, 2.47, 8.89], [0.72, 7.33, 9.75], [2.19, 4.92, 10.64], [0.7, 2.48, 11.43], [2.21, 7.33, 12.34], [0.69, 4.89, 13.32], [2.06, 2.4, 13.88], [0.73, 7.04, 14.99], [-0.69, 3.35, 16.48], [0.79, 6.0, 17.51], [-0.7, 1.07, 18.08], [0.82, 3.49, 19.08], [-0.7, 5.99, 19.97], [0.8, 1.15, 20.73], [-0.7, 3.56, 21.65], [0.77, 6.01, 22.51], [-0.71, 1.16, 23.35], [0.76, 3.6, 24.23], [-0.72, 6.03, 25.08], [0.76, 1.18, 25.93], [-0.73, 3.62, 26.8], [0.76, 6.04, 27.66], [-0.73, 1.19, 28.48], [0.75, 3.67, 29.36], [-0.74, 6.07, 30.32], [2.23, 9.72, 3.67], [0.74, 7.33, 4.62], [2.22, 12.15, 5.5], [0.73, 9.72, 6.32], [2.21, 7.32, 7.19], [0.72, 12.17, 8.06], [2.2, 9.75, 8.9], [0.72, 14.61, 9.75], [2.2, 12.2, 10.65], [0.71, 9.76, 11.45], [2.21, 14.59, 12.3], [0.71, 12.18, 13.33], [2.2, 9.76, 13.93], [0.8, 14.39, 15.03], [-0.73, 10.75, 16.59], [0.76, 13.24, 17.55], [-0.68, 8.4, 18.11], [0.79, 10.78, 19.13], [-0.71, 13.27, 19.97], [0.78, 8.42, 20.78], [-0.71, 10.85, 21.68], [0.78, 13.29, 22.51], [-0.72, 8.44, 23.36], [0.77, 10.88, 24.23], [-0.72, 13.31, 25.08], [0.76, 8.46, 25.93], [-0.73, 10.9, 26.8], [0.76, 13.32, 27.66], [-0.73, 8.47, 28.48], [0.75, 10.95, 29.36], [-0.74, 13.36, 30.32], [5.2, 9.72, 3.67], [3.71, 7.33, 4.62], [5.19, 12.15, 5.5], [3.7, 9.72, 6.32], [5.18, 7.32, 7.19], [3.69, 12.17, 8.06], [5.18, 9.75, 8.89], [3.69, 14.61, 9.75], [5.17, 12.2, 10.64], [3.68, 9.77, 11.45], [5.16, 14.58, 12.32], [3.68, 12.2, 13.36], [5.12, 9.78, 13.9], [3.62, 14.5, 15.04], [2.26, 10.65, 16.52], [3.78, 13.22, 17.49], [2.29, 8.36, 18.08], [3.76, 10.77, 19.09], [2.27, 13.28, 19.94], [3.76, 8.41, 20.76], [2.27, 10.85, 21.66], [3.75, 13.29, 22.51], [2.26, 8.44, 23.36], [3.74, 10.88, 24.22], [2.25, 13.31, 25.08], [3.74, 8.46, 25.93], [2.25, 10.9, 26.8], [3.73, 13.32, 27.66], [2.24, 8.47, 28.48], [3.72, 10.95, 29.36], [2.23, 13.36, 30.32], [-0.75, 13.37, 3.63], [-2.24, 10.95, 4.62], [-0.75, 8.52, 5.49], [-2.24, 13.37, 6.28], [-0.76, 10.96, 7.17], [-2.25, 8.53, 8.02], [-0.77, 13.39, 8.85], [-2.25, 10.97, 9.74], [-0.75, 8.56, 10.56], [-2.26, 13.4, 11.4], [-0.79, 10.97, 12.35], [-2.2, 8.58, 13.02], [-0.73, 13.43, 13.87], [-2.17, 11.83, 15.66], [-3.72, 14.3, 16.49], [-2.1, 9.68, 17.61], [-3.72, 12.04, 18.27], [-2.2, 14.44, 19.1], [-3.68, 9.67, 20.07], [-2.19, 12.07, 20.85], [-3.68, 14.49, 21.69], [-2.2, 9.66, 22.58], [-3.69, 12.09, 23.41], [-2.21, 7.24, 24.26], [-3.7, 9.67, 25.13], [-2.21, 12.1, 25.96], [-3.7, 7.26, 26.81], [-2.22, 9.68, 27.7], [-3.71, 12.12, 28.49], [-2.22, 7.29, 29.36], [-3.71, 9.72, 30.35], [2.23, 6.09, 3.63], [0.74, 3.67, 4.62], [2.22, 1.24, 5.49], [0.73, 6.09, 6.28], [2.21, 3.68, 7.17], [0.72, 1.25, 8.02], [2.21, 6.11, 8.85], [0.72, 3.69, 9.73], [2.19, 1.27, 10.56], [0.71, 6.12, 11.4], [2.21, 3.68, 12.33], [0.65, 1.26, 13.14], [2.18, 6.12, 13.88], [0.63, 3.55, 14.91], [-0.71, 7.03, 16.51], [0.78, 2.34, 17.45], [-0.7, 4.72, 18.15], [0.78, 7.18, 19.13], [-0.7, 2.35, 20.0], [0.76, 4.79, 20.84], [-0.71, 7.21, 21.69], [0.77, 2.37, 22.57], [-0.72, 4.8, 23.4], [0.77, -0.04, 24.25], [-0.72, 2.39, 25.13], [0.76, 4.82, 25.96], [-0.73, -0.02, 26.81], [0.76, 2.4, 27.7], [-0.73, 4.84, 28.49], [0.75, 0.01, 29.36], [-0.74, 2.44, 30.35], [2.23, 13.37, 3.63], [0.74, 10.95, 4.62], [2.22, 8.52, 5.49], [0.73, 13.37, 6.28], [2.21, 10.96, 7.17], [0.73, 8.53, 8.02], [2.21, 13.39, 8.84], [0.72, 10.97, 9.74], [2.19, 8.55, 10.59], [0.72, 13.41, 11.38], [2.17, 10.97, 12.32], [0.72, 8.52, 13.24], [2.2, 13.43, 13.9], [0.66, 10.72, 14.97], [-0.67, 14.3, 16.51], [0.8, 9.63, 17.49], [-0.67, 12.03, 18.28], [0.77, 14.45, 19.12], [-0.69, 9.63, 20.05], [0.79, 12.06, 20.84], [-0.71, 14.5, 21.69], [0.78, 9.65, 22.57], [-0.71, 12.09, 23.41], [0.77, 7.24, 24.26], [-0.72, 9.67, 25.13], [0.76, 12.1, 25.96], [-0.73, 7.26, 26.81], [0.76, 9.68, 27.7], [-0.73, 12.12, 28.49], [0.75, 7.29, 29.36], [-0.74, 9.72, 30.35], [5.2, 13.37, 3.63], [3.71, 10.95, 4.62], [5.19, 8.52, 5.49], [3.7, 13.37, 6.28], [5.18, 10.96, 7.17], [3.69, 8.53, 8.02], [5.18, 13.39, 8.85], [3.68, 10.97, 9.73], [5.17, 8.55, 10.57], [3.69, 13.4, 11.39], [5.16, 10.98, 12.29], [3.67, 8.59, 13.13], [5.15, 13.44, 13.94], [3.65, 10.77, 14.98], [2.23, 13.96, 16.53], [3.76, 9.62, 17.46], [2.28, 11.96, 18.25], [3.77, 14.44, 19.09], [2.28, 9.61, 20.02], [3.76, 12.06, 20.82], [2.27, 14.49, 21.68], [3.75, 9.65, 22.56], [2.26, 12.08, 23.4], [3.74, 7.24, 24.26], [2.25, 9.67, 25.13], [3.74, 12.1, 25.96], [2.25, 7.26, 26.81], [3.73, 9.68, 27.7], [2.24, 12.12, 28.49], [3.72, 7.29, 29.36], [2.23, 9.72, 30.35], [-3.17, 8.94, 15.43]]}, "run_times": ["search for forms and paths on the learned potential PET-MAD (281 atoms): 4,820 s on 16 vCPUs (Intel Xeon).", "r²SCAN relaxations of forms, paths and saddles in the DFT code, 48 runs (281 atoms): 17 to 64 s each on one H100.", "search for forms and paths on the learned potential PET-MAD, 9 runs (129 to 281 atoms): 2 to 4,855 s each on 8 vCPUs (AMD EPYC, Intel Xeon).", "r²SCAN single point, with a search for lower electronic states, in the DFT code, 14 runs (281 atoms): 15 to 25 s each on one H100.", "HSE06 stresses of the perfect crystal, for its lattice, in the DFT code (2 atoms): 10 s on 16 vCPUs (Intel Xeon).", "HSE06 single point, with a search for lower electronic states, in the DFT code, 6 runs (280 to 281 atoms): 46 to 50 s each on one H100.", "r²SCAN electronic permittivity of the perfect crystal (2 atoms): 8 s on 16 vCPUs (Intel Xeon).", "DD-PBE0 stresses of the perfect crystal, for its lattice, in the DFT code (2 atoms): 11 s on 16 vCPUs (AMD EPYC).", "DD-PBE0 single point, with a search for lower electronic states, in the DFT code, 6 runs (280 to 281 atoms): 56 to 64 s each on one H100.", "PBEsol stresses of the perfect crystal, for its lattice, in the DFT code (2 atoms): 7 s on 16 vCPUs (Intel Xeon).", "PBEsol single point, with a search for lower electronic states, in the DFT code, 5 runs (281 atoms): 13 to 22 s each on one H100.", "r²SCAN single point, with a search for lower electronic states, in the DFT code (280 atoms): 280 s on 16 vCPUs (AMD EPYC).", "PBEsol single point, with a search for lower electronic states, in the DFT code (280 atoms): 320 s on 16 vCPUs (Intel Xeon 6975P-C).", "r²SCAN band edges of the perfect crystal (2 atoms): 8 s on 16 vCPUs (Intel Xeon).", "HSE06 band edges of the perfect crystal (2 atoms): 7 s on 16 vCPUs (Intel Xeon).", "DD-PBE0 band edges of the perfect crystal (2 atoms): 8 s on 16 vCPUs (AMD EPYC).", "PBEsol band edges of the perfect crystal (2 atoms): 5 s on 16 vCPUs (Intel Xeon).", "r²SCAN relaxations of forms, paths and saddles in the DFT code, 9 runs (129 atoms): 114 to 2,712 s each on 8 vCPUs (AMD EPYC).", "r²SCAN single point, with a search for lower electronic states, in the DFT code, 3 runs (128 to 129 atoms): 201 to 267 s each on 8 vCPUs (AMD EPYC).", "HSE06 single point, with a search for lower electronic states, in the DFT code, 3 runs (128 to 129 atoms): 18 s each on one H200.", "DD-PBE0 single point, with a search for lower electronic states, in the DFT code, 3 runs (128 to 129 atoms): 20 to 25 s each on one H200.", "PBEsol single point, with a search for lower electronic states, in the DFT code, 3 runs (128 to 129 atoms): 93 to 144 s each on 8 vCPUs (AMD EPYC, Intel Xeon)."]}